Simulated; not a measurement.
{"material": "Sn(100) on Sr-ended SrHfO₃(010) (orthorhombic perovskite structure)", "family": "metal films on oxides and halides", "design": {"metal": "Sn(100)", "substrate": "SrHfO3(010):Sr"}, "interface": "Sn(100) on Sr-ended SrHfO₃(010) (orthorhombic perovskite structure)", "metal_structure": "β-tin", "model": "A clean film on a clean face, at 0 K. It is strained to a common cell with at least six of its atoms to a layer, and never to a smaller one or a multiple of that, even where the two lattices match, so it usually meets the face at many different sites. The work of adhesion is the work to part them, or twice the metal's surface energy if that is less. The contact angle follows from it by the Young–Dupré equation.", "method": "r²SCAN+rVV10 with PAW at 450 eV, in the DFT code. The learned potential PET-MAD searched for the face's reconstruction and the film's placing, and DFT relaxed the lowest that it found, with the ceramic's lower half held and the film's outer layers rigid. There is no dipole correction. Each material's crystal and surface energy, and an insulator's band edges, were calculated once beforehand, and aren't among this design's timed runs.", "check_against_measurements": {"summary": "The work of adhesion was compared with published wetting, mostly read at second hand (Harding 1970, Ogino 1973, Li 1992, Gladkikh 2015, and others). Nearly all is of liquid drops, whose works were divided by 0.78, the median ratio of the liquids' measured tensions to the calculated surface energies. On 46 pairs, changes were 0.73 J/m² off, against 0.84 for predicting none, but changes of substrate alone were no better than predicting none, and Fe, Co and Ni on silica came out about 1 J/m² too low. So the least change is supported only for a change of metal. A single contact angle, fitted to all pairs, does better, at 0.60. Pairs that reacted in the laboratory were left out, though some are allowed here, such as Ti on MgO. The angle was not scored, and the height and the barrier are unchecked. Three pairs that were found later, on Y₂O₃ and BaTiO₃, were missed by 0.4 to 0.6 J/m², and leave those figures nearly as they are. Only 16 of the listed crystals were compared, so the rest are unchecked, as are films of Sb, Bi and compounds.", "properties": {"work of adhesion": {"bar": "missed, with an error in a change of 0.73 J/m² where at most 0.45 was allowed, and 73% of signs right where 80% were needed", "least_change_taken_as_resolved": "0.8 J/m²"}}, "failed": {"a work of adhesion's change between two substrates": "an error in a change of 0.68 J/m², against a bar of 0.45 and 0.60 for predicting no change"}}, "warnings": ["This face's ending names its highest atoms, or an ionic crystal's highest cation, which needn't make up its whole outer plane."], "caution": "Some of these results are doubtful; see the notes after them.", "work_of_adhesion_J_per_m2": 0.61, "work_to_part_J_per_m2": 0.61, "work_to_part_before_sides_relax_J_per_m2": 0.93, "work_to_part_by_PET_MAD_J_per_m2": 0.49, "given_back_as_sides_relax_J_per_m2": {"film": 0.22, "ceramic": 0.1}, "contact_angle_degrees": 88, "metal_surface_energy_J_per_m2": 0.59, "ceramic_surface_energy_mean_of_both_faces_J_per_m2": 1.52, "first_layer_above_highest_ceramic_atom_angstrom": 2.76, "first_layer_to_nearest_ceramic_atom": {"Sn–Sr": {"least_angstrom": 3.32, "mean_angstrom": 3.5, "film_atoms": 14, "film_atoms_near_the_least": 10, "near_means_within_angstrom": 0.35}, "Sn–O": {"least_angstrom": 2.25, "mean_angstrom": 3.17, "film_atoms": 14, "film_atoms_near_the_least": 6, "near_means_within_angstrom": 0.35}, "Sn–Hf": {"least_angstrom": 4.29, "mean_angstrom": 5.06, "film_atoms": 14, "film_atoms_near_the_least": 6, "near_means_within_angstrom": 0.35}}, "in_the_top_angstrom_of_a_cell_of_the_bare_face": "2 O and 2 Sr", "area_angstrom2": 133.1, "film_principal_strains": [0.0421, -0.0147], "angle_as_laid_between_film_shortest_in_plane_bond_and_face_shortest_repeat_degrees": 15.9, "k_mesh": [5, 1, 1], "electron_barrier_with_HSE06_edges_eV": 2.07, "ceramic_HSE06_gap_on_its_mesh_eV": 5.88, "barrier_range_over_the_middle_atoms_eV": 0.94, "barrier_definition": "The bulk's HSE06 conduction edge, lined up on the electrostatic potential at the slab's middle atoms, less the slab's r²SCAN+rVV10 Fermi level. The range is the span of those atoms' line-ups. That span is between single sites of a thin, relaxed slab, and isn't the mean's error. In 173 test designs the innermost atoms alone moved the mean by at most about 0.25 eV.", "bulk_HSE06_and_r2SCAN_edges_seconds_on_16_CPUs": 79, "crystals": ["SrHfO₃ is indexed in Pnma, with a = 5.781 Å, b = 8.139 Å, c = 5.754 Å, as DFT relaxed it. It started from the Materials Project's entry mp-3378, which PET-MAD relaxed first."], "structure_relaxed_by_PET_MAD": {"cell_angstrom": [[0.0, 5.781, 0.0], [-23.015, 0.0, 0.0], [0.0, 0.0, 28.959]], "elements": ["Sr", "Sr", "Sr", "Sr", "Sr", "Sr", "Sr", "Sr", "O", "O", "O", "O", "O", "O", "O", "O", "O", "O", "O", "O", "O", "O", "O", "O", "Hf", "Hf", "Hf", "Hf", "Hf", "Hf", "Hf", "Hf", "O", "O", "O", "O", "O", "O", "O", "O", "Sr", "Sr", "Sr", "Sr", "Sr", "Sr", "Sr", "Sr", "O", "O", "O", "O", "O", "O", "O", "O", "O", "O", "O", "O", "O", "O", "O", "O", "Hf", "Hf", "Hf", "Hf", "Hf", "Hf", "Hf", "Hf", "O", "O", "O", "O", "O", "O", "O", "O", "Sn", "Sn", "Sn", "Sn", "Sn", "Sn", "Sn", "Sn", "Sn", "Sn", "Sn", "Sn", "Sn", "Sn", "Sn", "Sn", "Sn", "Sn", "Sn", "Sn", "Sn", "Sn", "Sn", "Sn", "Sn", "Sn", "Sn", "Sn", "Sn", "Sn", "Sn", "Sn", "Sn", "Sn", "Sn", "Sn", "Sn", "Sn", "Sn", "Sn", "Sn", "Sn", "Sn", "Sn", "Sn", "Sn", "Sn", "Sn", "Sn", "Sn", "Sn", "Sn", "Sn", "Sn", "Sn", "Sn"], "positions_angstrom": [[-17.261, 0.139, 11.685], [-11.452, 0.266, 11.811], [-5.91, 0.11, 11.696], [-0.083, 0.101, 11.649], [-14.226, 2.999, 11.693], [-8.725, 3.162, 11.828], [-2.885, 3.033, 11.694], [-20.06, 2.998, 11.652], [-11.814, 2.731, 11.76], [-6.141, 2.8, 11.863], [-0.341, 2.79, 11.856], [-17.592, 2.779, 11.854], [-14.017, 5.689, 11.862], [-8.316, 5.619, 11.757], [-2.549, 5.665, 11.852], [-19.801, 5.677, 11.857], [-15.63, 1.619, 10.078], [-9.796, 1.728, 10.04], [-4.125, 1.638, 10.073], [-21.406, 1.601, 10.062], [-16.024, 4.532, 10.058], [-10.344, 4.616, 10.042], [-4.512, 4.504, 10.078], [-21.752, 4.491, 10.06], [-14.348, -0.008, 9.792], [-8.659, 0.027, 9.804], [-2.933, 0.002, 9.804], [-20.141, -0.012, 9.792], [-17.214, 2.893, 9.8], [-11.48, 2.916, 9.802], [-5.803, 2.882, 9.793], [-23.019, 2.878, 9.788], [-12.746, 1.231, 9.523], [-6.946, 1.204, 9.523], [-1.252, 1.239, 9.555], [-18.518, 1.254, 9.565], [-13.193, 4.098, 9.531], [-7.395, 4.124, 9.515], [-1.623, 4.144, 9.566], [-18.889, 4.132, 9.557], [-14.352, 2.738, 7.725], [-8.598, 2.738, 7.725], [-2.844, 2.738, 7.725], [-20.106, 2.738, 7.725], [-11.54, 5.629, 7.725], [-5.786, 5.629, 7.725], [-0.032, 5.629, 7.725], [-17.294, 5.629, 7.725], [-14.79, 0.087, 7.725], [-9.036, 0.087, 7.725], [-3.282, 0.087, 7.725], [-20.544, 0.087, 7.725], [-16.856, 2.977, 7.725], [-11.102, 2.977, 7.725], [-5.348, 2.977, 7.725], [-22.61, 2.977, 7.725], [-13.023, 4.258, 6.043], [-7.269, 4.258, 6.043], [-1.515, 4.258, 6.043], [-18.776, 4.258, 6.043], [-12.869, 1.368, 6.042], [-7.115, 1.368, 6.042], [-1.362, 1.368, 6.042], [-18.623, 1.368, 6.042], [-17.205, 2.867, 5.801], [-11.451, 2.867, 5.801], [-5.697, 2.867, 5.801], [-22.958, 2.867, 5.801], [-14.44, 5.758, 5.801], [-8.687, 5.758, 5.801], [-2.933, 5.758, 5.801], [-20.194, 5.758, 5.801], [-15.933, 4.439, 5.5], [-10.18, 4.439, 5.5], [-4.426, 4.439, 5.5], [-21.687, 4.439, 5.5], [-15.712, 1.549, 5.503], [-9.958, 1.549, 5.503], [-4.205, 1.549, 5.503], [-21.466, 1.549, 5.503], [-16.876, 5.774, 15.023], [-20.101, 5.774, 14.097], [-23.152, 5.774, 14.977], [-26.004, 5.778, 14.14], [-29.876, 5.726, 14.957], [-32.823, 5.688, 14.919], [-37.062, 5.741, 14.129], [-17.17, 2.889, 14.126], [-20.042, 2.881, 14.983], [-23.052, 2.884, 14.079], [-26.341, 2.882, 15.035], [-29.152, 2.85, 14.116], [-33.414, 2.797, 14.963], [-36.385, 2.834, 14.981], [-14.779, 2.848, 17.569], [-17.91, 2.855, 17.596], [-21.342, 2.862, 17.649], [-24.43, 2.855, 17.593], [-27.912, 2.847, 17.652], [-31.01, 2.838, 17.55], [-34.463, 2.841, 17.69], [-15.371, 5.74, 17.661], [-18.853, 5.744, 17.581], [-21.933, 5.752, 17.657], [-25.38, 5.744, 17.591], [-28.516, 5.737, 17.571], [-31.854, 5.727, 17.675], [-35.297, 5.731, 17.57], [-16.309, 5.737, 20.525], [-19.597, 5.737, 20.525], [-22.884, 5.737, 20.525], [-26.172, 5.737, 20.525], [-29.46, 5.737, 20.525], [-32.748, 5.737, 20.525], [-36.036, 5.737, 20.525], [-17.131, 2.847, 20.525], [-20.419, 2.847, 20.525], [-23.707, 2.847, 20.525], [-26.994, 2.847, 20.525], [-30.282, 2.847, 20.525], [-33.57, 2.847, 20.525], [-36.858, 2.847, 20.525], [-14.665, 2.847, 23.459], [-17.953, 2.847, 23.459], [-21.241, 2.847, 23.459], [-24.528, 2.847, 23.459], [-27.816, 2.847, 23.459], [-31.104, 2.847, 23.459], [-34.392, 2.847, 23.459], [-15.487, 5.738, 23.459], [-18.775, 5.738, 23.459], [-22.063, 5.738, 23.459], [-25.35, 5.738, 23.459], [-28.638, 5.738, 23.459], [-31.926, 5.738, 23.459], [-35.214, 5.738, 23.459]]}, "structure_relaxed_by_DFT": {"cell_angstrom": [[0.0, 5.781, 0.0], [-23.015, 0.0, 0.0], [0.0, 0.0, 28.959]], "elements": ["Sr", "Sr", "Sr", "Sr", "Sr", "Sr", "Sr", "Sr", "O", "O", "O", "O", "O", "O", "O", "O", "O", "O", "O", "O", "O", "O", "O", "O", "Hf", "Hf", "Hf", "Hf", "Hf", "Hf", "Hf", "Hf", "O", "O", "O", "O", "O", "O", "O", "O", "Sr", "Sr", "Sr", "Sr", "Sr", "Sr", "Sr", "Sr", "O", "O", "O", "O", "O", "O", "O", "O", "O", "O", "O", "O", "O", "O", "O", "O", "Hf", "Hf", "Hf", "Hf", "Hf", "Hf", "Hf", "Hf", "O", "O", "O", "O", "O", "O", "O", "O", "Sn", "Sn", "Sn", "Sn", "Sn", "Sn", "Sn", "Sn", "Sn", "Sn", "Sn", "Sn", "Sn", "Sn", "Sn", "Sn", "Sn", "Sn", "Sn", "Sn", "Sn", "Sn", "Sn", "Sn", "Sn", "Sn", "Sn", "Sn", "Sn", "Sn", "Sn", "Sn", "Sn", "Sn", "Sn", "Sn", "Sn", "Sn", "Sn", "Sn", "Sn", "Sn", "Sn", "Sn", "Sn", "Sn", "Sn", "Sn", "Sn", "Sn", "Sn", "Sn", "Sn", "Sn", "Sn", "Sn"], "positions_angstrom": [[-17.264, 0.156, 11.694], [-11.455, 0.265, 11.807], [-5.885, 0.123, 11.676], [-0.096, 0.111, 11.65], [-14.242, 3.011, 11.677], [-8.699, 3.158, 11.816], [-2.88, 3.055, 11.701], [-20.047, 3.006, 11.657], [-11.821, 2.74, 11.756], [-6.128, 2.811, 11.853], [-0.345, 2.799, 11.855], [-17.592, 2.775, 11.831], [-14.016, 5.699, 11.853], [-8.307, 5.628, 11.753], [-2.541, 5.655, 11.819], [-19.792, 5.685, 11.855], [-15.619, 1.631, 10.06], [-9.794, 1.734, 10.034], [-4.116, 1.656, 10.063], [-21.393, 1.619, 10.06], [-16.024, 4.545, 10.056], [-10.343, 4.624, 10.034], [-4.522, 4.52, 10.056], [-21.759, 4.508, 10.058], [-14.348, -0.001, 9.79], [-8.655, 0.03, 9.808], [-2.921, 0.009, 9.814], [-20.139, -0.005, 9.796], [-17.218, 2.899, 9.811], [-11.479, 2.92, 9.807], [-5.794, 2.89, 9.789], [-23.017, 2.885, 9.79], [-12.743, 1.237, 9.516], [-6.949, 1.214, 9.519], [-1.241, 1.243, 9.543], [-18.514, 1.252, 9.552], [-13.188, 4.106, 9.522], [-7.397, 4.126, 9.512], [-1.622, 4.141, 9.546], [-18.894, 4.134, 9.547], [-14.352, 2.738, 7.725], [-8.598, 2.738, 7.725], [-2.844, 2.738, 7.725], [-20.106, 2.738, 7.725], [-11.54, 5.629, 7.725], [-5.786, 5.629, 7.725], [-0.032, 5.629, 7.725], [-17.294, 5.629, 7.725], [-14.79, 0.087, 7.725], [-9.036, 0.087, 7.725], [-3.282, 0.087, 7.725], [-20.544, 0.087, 7.725], [-16.856, 2.977, 7.725], [-11.102, 2.977, 7.725], [-5.348, 2.977, 7.725], [-22.61, 2.977, 7.725], [-13.023, 4.258, 6.043], [-7.269, 4.258, 6.043], [-1.515, 4.258, 6.043], [-18.776, 4.258, 6.043], [-12.869, 1.368, 6.042], [-7.115, 1.368, 6.042], [-1.362, 1.368, 6.042], [-18.623, 1.368, 6.042], [-17.205, 2.867, 5.801], [-11.451, 2.867, 5.801], [-5.697, 2.867, 5.801], [-22.958, 2.867, 5.801], [-14.44, 5.758, 5.801], [-8.687, 5.758, 5.801], [-2.933, 5.758, 5.801], [-20.194, 5.758, 5.801], [-15.933, 4.439, 5.5], [-10.18, 4.439, 5.5], [-4.426, 4.439, 5.5], [-21.687, 4.439, 5.5], [-15.712, 1.549, 5.503], [-9.958, 1.549, 5.503], [-4.205, 1.549, 5.503], [-21.466, 1.549, 5.503], [-16.888, 5.776, 15.041], [-20.106, 5.776, 14.112], [-23.154, 5.776, 14.964], [-26.06, 5.777, 14.249], [-29.84, 5.745, 14.882], [-32.778, 5.71, 14.89], [-37.083, 5.747, 14.115], [-17.107, 2.888, 14.21], [-20.023, 2.887, 14.985], [-23.047, 2.885, 14.084], [-26.3, 2.883, 15.054], [-29.106, 2.862, 14.105], [-33.401, 2.82, 14.945], [-36.376, 2.849, 14.913], [-14.697, 2.855, 17.524], [-17.859, 2.858, 17.467], [-21.311, 2.858, 17.601], [-24.428, 2.859, 17.568], [-27.853, 2.858, 17.613], [-30.966, 2.848, 17.501], [-34.427, 2.85, 17.672], [-15.423, 5.746, 17.625], [-18.871, 5.748, 17.547], [-21.978, 5.749, 17.606], [-25.447, 5.749, 17.457], [-28.615, 5.746, 17.536], [-31.898, 5.738, 17.662], [-35.348, 5.74, 17.522], [-16.311, 5.739, 20.488], [-19.598, 5.739, 20.488], [-22.886, 5.739, 20.488], [-26.174, 5.739, 20.488], [-29.462, 5.739, 20.488], [-32.75, 5.739, 20.488], [-36.038, 5.739, 20.488], [-17.133, 2.848, 20.488], [-20.42, 2.848, 20.488], [-23.708, 2.848, 20.488], [-26.996, 2.848, 20.488], [-30.284, 2.848, 20.488], [-33.572, 2.848, 20.488], [-36.86, 2.848, 20.488], [-14.667, 2.848, 23.422], [-17.954, 2.848, 23.422], [-21.242, 2.848, 23.422], [-24.53, 2.848, 23.422], [-27.818, 2.848, 23.422], [-31.106, 2.848, 23.422], [-34.394, 2.848, 23.422], [-15.489, 5.739, 23.422], [-18.776, 5.739, 23.422], [-22.064, 5.739, 23.422], [-25.352, 5.739, 23.422], [-28.64, 5.739, 23.422], [-31.928, 5.739, 23.422], [-35.216, 5.739, 23.422]]}, "notes_on_the_results": {"warnings": ["The first layer's atoms have moved sideways against one another by 0.6 Å in rms, so that layer has turned or rearranged under the rest of the film, and the results are for that structure. In PET-MAD this placing takes 0.49 J/m² to part, against a median of 0.46 for all 16."]}, "run_times": ["search of a film's placings with PET-MAD (136 atoms): 124 s on 16 vCPUs (Intel Xeon).", "r²SCAN+rVV10 relaxation of a slab, 5 runs (56 to 136 atoms): 95 to 718 s each on 16 vCPUs (AMD EPYC).", "r²SCAN+rVV10 levels of a slab (136 atoms): 122 s on 16 vCPUs (AMD EPYC)."]}